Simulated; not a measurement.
{"formula": "Ba3AgRu2O9", "space_group": "P-3m1", "property": "magnetic ground state among collinear orders", "method": {"name": "r²SCAN", "program": "dft", "known_error": "On oxides and halides that come out as metals without a U in our tests, it told rightly whether a magnet has a net moment or is an antiferromagnet in 25 of 44, and gave moments to 32 of 38 that have no magnetic order. Its competing phases and elements may have used any of our builds. Put on one zero, their energies agreed within 0.13 meV per atom in nine of ten, but about one magnetic run in fifty ended in another state."}, "notes": ["The moments are spins alone, and a site's is that within a sphere whose radius is about 0.4 of its atom's shortest bond. That holds only a third to three quarters of a 4d or 5d ion's spin.", "A label such as O2 counts that element's sites, in the structure's order.", "Without a U, r²SCAN can turn an insulating oxide or halide with moments into a metal.", "r²SCAN can give a metal moments that are too large, or that the real one lacks, and can choose the wrong order."], "caution": "Some of these results are doubtful; see the notes after them.", "structure": {"cell": {"a": 5.784, "c": 7.256}, "sites": [["Ag", "1a", 0, 0, 0], ["Ba", "1b", 0, 0, 0.5], ["Ba", "2d", "1/3", "2/3", 0.1732], ["Ru", "2d", "1/3", "2/3", 0.6647], ["O", "3f", 0.5, 0, 0.5], ["O", "6i", 0.1772, 0.8228, 0.8047]], "relaxed_in": "r²SCAN", "starting_structure": "a calculated one from the Alexandria database"}, "values": {"magnetic_order": "antiferromagnetic", "kind_of_order_is_decided_in_this_method": true, "net_moment_μB_per_formula_unit": 0.0, "site_moments_μB": {"Ag": [0.08, -0.08], "Ru": [1.23, -1.23], "O2": [0.13, -0.13]}, "list_of_orders": [{"order": "the ground state's order (spins opposed in all of the Ru–Ru pairs at 4.12 Å and none at 5.89 Å)", "energy_meV_per_magnetic_atom": -29}, {"order": "spins opposed in 2/3 of the Ru–Ru pairs at 4.12 Å and 2/3 at 5.89 Å", "energy_meV_per_magnetic_atom": -29}, {"order": "spins opposed in 2/3 of the Ru–Ru pairs at 4.12 Å and 1/3 at 5.89 Å", "energy_meV_per_magnetic_atom": -14.8}, {"order": "spins opposed in all of the Ru–Ru pairs at 4.12 Å and all at 5.89 Å", "energy_meV_per_magnetic_atom": -9.4}, {"order": "parallel spins", "energy_meV_per_magnetic_atom": 0}]}, "ground_state": {"method": "r²SCAN", "program": "dft", "energy_above_hull_meV_per_atom": 6}, "notes_on_the_results": {"notes": ["By their coarse meshes of k-points, the list's energies can be several meV off.", "In a separate calculation of its elastic constants at 0 K, a strain lowered the structure's energy, so it came out mechanically unstable. These values are for it undistorted.", "Spins are opposed in all of the Ru–Ru pairs at 4.11 Å and in none at 5.78 Å. The spins form (001) layers 2.4 to 4.9 Å apart, two up and two down. The pairs that O bridges at over 140° are Ru–O–Ru at 4.11 Å (180°), all opposed.", "This is the lowest state found from 17 collinear starts. The list's distances and energies, per Ru, are from rougher runs with fewer k-points, on the structure relaxed from parallel spins. With the two compared states relaxed and with the full k-points, this state lies 35 meV per Ru below parallel spins. The list leaves out further states, from −4.0 up.", "The ground state's Fermi level lies about 0.2 eV below a gap of about 1.0 eV, with 2 holes between them for every 30 atoms.", "The ground state leaves out spin–orbit coupling, which is strong on Ru, and can change or remove the moments, and with them the order and any gap."]}}